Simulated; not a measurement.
{"formula": "SrO", "space_group": "Fm-3m", "property": "the band gap in LAK, TASK, mTASK or HLE17, semilocal stand-ins for a hybrid", "method": {"name": "a meta-GGA made for gaps, starting from the crystal as relaxed in r²SCAN", "program": "VASP 6.6.1", "settings": {"functional": "TASK"}, "run_in": "TASK", "in_general": "Each meta-GGA is self-consistent on the ground state's structure and magnetic order, without spin–orbit coupling. In our tests against measured gaps, mean errors for s–p semiconductors and wide-gap insulators were: TASK +0.1 and −0.5 eV, mTASK +0.4 and +0.5, LAK −0.2 and −2.4, HLE17 −0.3 and −1.7, and r²SCAN −0.6 and −2.5. All were low for oxides with empty d shells, and TASK averaged −0.7 in oxides and fluorides. VASP gives the levels, and our own scripts find the band edges. Any check in GPAW calls Libxc through a wrapper of our own for LAK and HLE17, and makes some of its PAW files afresh."}, "structure": {"cell": {"a": 5.16}, "sites": [["Sr", "4a", 0, 0, 0], ["O", "4b", 0.5, 0.5, 0.5]], "relaxed_in": "r²SCAN", "starting_structure": "a measured one from the Crystallography Open Database"}, "values": {"band_gap_in_TASK_in_eV": 4.92, "excess_of_the_least_direct_gap_over_the_band_gap_in_TASK_in_eV": 0.08}, "notes_on_the_results": {"notes": ["Band gap in TASK, by VASP, on the structure that r²SCAN gave: 4.92 eV, indirect, from Γ to X. The least direct gap is 5.00 eV, at X.", "Band gap in r²SCAN itself, by our DFT code in the ground state: 3.80 eV, indirect, from Γ to X."]}, "run_times": {"this_calculation": ["VASP, TASK ground state and band-edge search (2 atoms, 7×7×7 k-mesh): 55 s on 16 vCPUs (AMD EPYC)."]}}